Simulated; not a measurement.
{"formula": "LaNiO3", "space_group": "Pm-3m", "property": "magnetic ordering temperature, exchange couplings and magnons", "method": {"name": "r²SCAN linear response, with a classical Monte Carlo", "program": "The DFT code and UppASD 6.0.2"}, "notes": ["These values belong to the calculated collinear order, which may well not be the real one, and another order would have others.", "The spins are turned slightly, with all the electrons free to relax, and the energy is mapped on E = −Σ J e·e over pairs of unit vectors, so a positive J favours parallel spins.", "The response leaves out the U with which the crystal was relaxed.", "The model leaves out anisotropy, which can hold a collinear order against a small gain.", "The Curie–Weiss temperature is much rougher than an ordering temperature, and can have the wrong sign where couplings compete.", "A coupling's neighbours are the number of such pairs that an atom of its first site has, on average.", "The remaining notes are on the crystal's structure and ground state.", "r²SCAN+U can choose the wrong magnetic order, or give one to a crystal that really has none."], "caution": "Some of these results are doubtful; see the notes after them.", "values": {"curie_temperature_K": null, "mean_field_temperature_K": null, "curie_weiss_temperature_K": 861, "model_keeps_the_order": false, "magnon_bandwidth_meV": null, "mean_spins_with_what_they_induce_μB": {"Ni": 1.0}, "chief_couplings": [{"pair": "Ni–Ni", "distance_Å": 3.83, "neighbours": 6, "J_meV": 59.8}, {"pair": "Ni–Ni", "distance_Å": 5.42, "neighbours": 12, "J_meV": -8.7}, {"pair": "Ni–Ni", "distance_Å": 6.63, "neighbours": 8, "J_meV": 1.9}, {"pair": "Ni–Ni", "distance_Å": 7.66, "neighbours": 6, "J_meV": -5.9}, {"pair": "Ni–Ni", "distance_Å": 11.49, "neighbours": 6, "J_meV": -4.5}, {"pair": "Ni–Ni", "distance_Å": 11.49, "neighbours": 24, "J_meV": -0.1}]}, "measured": ["Measured on LaNiO3 (R-3c): Curie-Weiss temperature -5 K (fit with temperature-independent susceptibility).", "Measured on LaNiO3 (perovskite, R-3c): Curie-Weiss temperature -1780 K (metallic, weakly temperature-dependent susceptibility)."], "structure": {"cell": {"a": 3.83}, "sites": [["La", "1a", 0, 0, 0], ["Ni", "1b", 0.5, 0.5, 0.5], ["O", "3c", 0, 0.5, 0.5]], "relaxed_in": "r²SCAN+U (U = 2.4 eV on Ni)", "starting_structure": "a calculated one from the Open Quantum Materials Database"}, "ground_state": {"method": "r²SCAN+U", "program": "dft", "energy_above_hull_meV_per_atom": 21, "magnetic_order": "ferromagnetic"}, "notes_on_the_results": {"notes": ["An oxide or a halide without a gap is often a false metal, whose couplings can be far from the real crystal's.", "In this calculation it is a metal.", "All of one atom's couplings add up to: Ni +223 meV. The model fades them out between 12 and 24 Å, and each sum is of the faded ones, though the chief couplings are given whole.", "Cooled in UppASD, the model ends in a spiral with a period of about 29 Å, 1.0 meV per spin below this order. That gain is 0.9% of the cooled state's energy. In that state the Ni–Ni pairs at 3.83 Å that are parallel in this order have a mean cosine of +0.89, and the Ni–Ni pairs at 5.42 Å that are parallel in this order have a mean cosine of +0.78.", "In a classical Monte Carlo (UppASD) the cooled state orders at 255 K, against 867 K in mean field. Since that state isn't the collinear order that was calculated, neither of its temperatures is given as a value. Couplings from small turns may not hold so far from the calculated order, so they suggest only that turning some spins would lower it. Moments this small change their size as they turn, which the model leaves out, so the temperatures may be wrong by a factor of two or more.", "The response is on a k-mesh of 1,458 points, with a smearing of 0.1 eV.", "A metal's distant couplings converge slowly. In our test on 142 metals of up to 16 atoms, by the force theorem, a k-mesh 1.5 times as fine, with the couplings faded out by 36 Å, changed the mean-field temperature by a median 1%. It changed those stiffnesses and magnon speeds that we would give as values by a median 3%, and one in ten by over 14%, and it reversed the order's stability against small turns in 9 of the metals.", "The remaining notes are on the crystal's structure and ground state.", "The crystal lies 21 meV per atom above another structure of this formula, a measured one (COD 1000308) in space group R-3c.", "The Ni ions lie on a symmetry axis and, by a rough count from the net moment, may have their d level partly filled, and no run started from a Jahn–Teller distortion that alternates from ion to ion. So r²SCAN+U could have missed a gap that needs such a distortion, or an order of the orbitals or charges.", "The crystal comes out as a metal with its U, which suits insulators: a U favours moments, and an order of charges or orbitals that would open a gap can be missed."]}, "run_times": {"this_property": ["r²SCAN single point (5 atoms, 256 k-points, spin-polarised, light settings): 4 s on 4 vCPUs (AMD EPYC).", "r²SCAN single point with exchange couplings (5 atoms, 1,458 k-points, spin-polarised): 2.4 min on 4 vCPUs (Intel Xeon).", "UppASD, classical Heisenberg Monte Carlo temperature scan with the model's ground state (1 spin and 510 couplings per cell, supercells of some thousands of spins): 6.5 min on 2 vCPUs (AMD EPYC).", "Together these used 23 vCPU-minutes."]}}